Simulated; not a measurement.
{"formula": "MnRh6Zn5", "space_group": "Cmmm", "property": "relaxed structure and formation energy", "method": {"name": "r²SCAN", "program": "dft", "known_error": "On magnetic metals in our tests, it missed measured formation enthalpies by 0.08 eV per atom and volumes by 2% on average. Its competing phases and elements may have used any of our builds. Put on one zero, their energies agreed within 0.13 meV per atom in nine of ten, but about one magnetic run in fifty ended in another state."}, "notes": ["A learned potential took the relaxation's first steps, and DFT finished it. No distortion of lower symmetry was looked for, except any that an order of spins or orbitals brings, so the crystal may be unstable against one.", "The hull is built from a list of measured and predicted phases of these elements, in the same method. Most of those were relaxed by a learned potential and then loosely by DFT, which in a few left the potential's cell as it was.", "In our tests the cohesive energies of 22 transition metals missed by 0.4 eV per atom on average, and a compound carries its elements' errors in proportion.", "The states at the Fermi level are averaged over about 0.1 eV.", "A label such as Rh1 counts that element's sites, in the structure's order.", "The formation energy is relative to antiferromagnetic δ-Mn (lower in r²SCAN than its usual form), fcc Rh and hcp Zn.", "Our list of phases has no other structure of this formula, so none was compared.", "r²SCAN can give a metal moments that are too large, or that the real one lacks, and can choose the wrong order."], "values": {"formation_energy_eV_per_atom": -0.447, "energy_above_hull_meV_per_atom": 0, "cohesive_energy_eV_per_atom": 4.05, "band_gap_eV": 0.0, "states_at_fermi_level_per_eV_per_atom": 0.54, "unenhanced_sommerfeld_coefficient_mJ_per_K2_per_mol_of_atoms": 1.28, "density_g_per_cm3": 10.36, "volume_Å3_per_atom": 13.35, "magnetic_order": "antiferromagnetic", "kind_of_order_is_decided_in_this_method": true, "net_moment_μB_per_formula_unit": 0.0, "dimensions_of_bonding": 3, "is_polar": false, "nearest_neighbours_Å": {"Mn–Rh": 2.58, "Rh–Zn": 2.58}, "neighbours": {"Mn": "8 Rh (4 at 2.58 and 4 at 2.59 Å) and 6 Zn (4 at 2.98 and 2 at 2.99 Å)", "Rh1": "6 Zn (4 at 2.58 and 2 at 2.59 Å), 2 Mn at 2.59 Å and 6 Rh (1 at 2.98, 4 at 2.99 and 1 at 3.00 Å)", "Rh2": "7 Zn (1 at 2.58, 5 at 2.59 and 1 at 2.60 Å), 1 Mn at 2.58 Å and 6 Rh at 2.99 Å", "Zn1": "8 Rh (4 at 2.58 and 4 at 2.59 Å), 2 Mn at 2.99 Å and 4 Zn at 2.99 Å", "Zn2": "8 Rh (2 at 2.58, 4 at 2.59 and 2 at 2.60 Å), 2 Mn at 2.98 Å and 4 Zn (2 at 2.99 and 2 at 3.00 Å)", "Zn3": "8 Rh (2 at 2.58 and 6 at 2.59 Å) and 6 Zn at 2.99 Å"}, "lowest_mixture_of_other_formulas": [{"formula": "RhZn", "space_group": "Pm-3m", "share_of_atoms": 0.667, "formation_energy_eV_per_atom": -0.436, "structure_is_from": "the Materials Project"}, {"formula": "MnRh2Zn", "space_group": "Fm-3m", "share_of_atoms": 0.333, "formation_energy_eV_per_atom": -0.461, "structure_is_from": "the Materials Project"}], "energy_above_that_mixture_meV_per_atom": -3}, "structure": {"cell": {"a": 4.23, "b": 12.673, "c": 5.976}, "sites": [["Mn", "2a", 0, 0, 0], ["Rh", "4l", 0, 0.5, 0.251], ["Rh", "8n", 0, 0.1664, 0.25], ["Zn", "2d", 0, 0, 0.5], ["Zn", "4i", 0, 0.334, 0], ["Zn", "4j", 0, 0.3334, 0.5]], "relaxed_in": "r²SCAN", "before_relaxation": {"source": "a calculated one from the Alexandria database", "space_group": "Cmmm", "cell": {"a": 4.264, "b": 12.778, "c": 6.06}, "sites": [["Mn", "2a", 0, 0, 0], ["Rh", "4l", 0, 0.5, 0.2473], ["Rh", "8n", 0, 0.1647, 0.2488], ["Zn", "2d", 0, 0, 0.5], ["Zn", "4i", 0, 0.333, 0], ["Zn", "4j", 0, 0.333, 0.5]]}}, "notes_on_the_results": {"notes": ["The relaxed crystal is itself among the listed phases, one from Alexandria."]}, "run_times": {"relaxation_and_ground_state": ["The learned potential PET-OMat, first guess at the structure, which DFT may not use (12 atoms): 9 s on 4 vCPUs (AMD EPYC).", "r²SCAN single point, 2 runs (12 atoms, spin-polarised): 16 s (72 k-points) and 17 s (192 k-points, light settings) on 4 vCPUs (AMD EPYC).", "r²SCAN single point, 7 runs (spin-polarised): from 14 s (24 atoms, 96 k-points, light settings) to 28 s (24 atoms, 288 k-points) on 16 vCPUs (AMD EPYC), summing to 2.2 min.", "r²SCAN relaxation, 3 runs (spin-polarised): from 20 s (12 atoms, 216 k-points, 5 steps) to 61 s (24 atoms, 288 k-points, 4 steps) on 16 vCPUs (AMD EPYC), summing to 1.8 min.", "r²SCAN single point (24 atoms, 288 k-points, spin-polarised): 5.8 min on 16 vCPUs (AMD EPYC).", "r²SCAN relaxation (24 atoms, 288 k-points, spin-polarised, 4 steps): 6.2 min on 32 vCPUs (AMD EPYC).", "r²SCAN single point with band energies (24 atoms, 288 k-points, bands at 126 k-points, spin-polarised): 68 s on 16 vCPUs (AMD EPYC).", "Together these used 6.2 vCPU-hours."]}}